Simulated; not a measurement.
{"series": "Quadrupole couplings: perfect cells of amorphous In–Ga–Zn oxides with Ga:Zn = 1:2", "what_changes": "In's share of the cations, and the rate of cooling where the members' names differ in it", "about": "These values are gathered from the members' own records, and the series may have further members that aren't given here. A pair of members is compared in the methods that have both. The methods disagree on it if two put it in opposite orders, each by more than any stated margin, and it's otherwise too close to tell if one is within that margin. Signs are counted likewise. A percentage is null where the mean size is within the margin. Agreement between methods doesn't show that they're right.", "quantities": [{"quantity": "the mean over a film of the mean size of ¹⁷O's C_Q over a cell's atoms, in MHz", "methods_and_checks": ["Plane-wave PAW DFT in VASP 6.6.1, with the potentials In_d, Ga_d_GW, Zn, O and H, at 450 eV, in a periodic amorphous cell of about 72 metal atoms, made self-consistent at the one k-point (¼, ¼, ¼). Each run begins with a rough one in PBEsol, which in a charged cell gives a BRMIX warning, as it starts from neutral atoms. Every run is a single point at a structure that r²SCAN relaxed in our DFT code, in a cell that a learned potential had quenched. r²SCAN and LAK are meta-GGAs, and HSE06 is a screened hybrid. A quadrupole coupling, as NMR sees it, is C_Q = eQV_zz/h, where V_zz is the largest principal value in size of the electric field gradient at the nucleus, with the atoms at rest and no spin. η is that tensor's asymmetry, from 0 to 1, and near 1 the sign of C_Q means little. Q is 2.85783 for ²H, −25.58 for ¹⁷O, 772 for ¹¹⁵In, 107 for ⁷¹Ga and 122 for ⁶⁷Zn, in mb (Pyykkö, Mol. Phys. 116, 1328, 2018), the last good to 8%. The cores are frozen, so their polarisation is left out. Semicore r²SCAN frees the s and p shells under the metals' d shells, with their _sv_GW potentials at 520 eV. In, Ga and Zn count as bonded to O within 2.65, 2.35 and 2.5 Å, and to H within 2.45, 2.2 and 2.25, and H to O within 1.3. Against PySCF's r²SCAN with all electrons in 11 small molecules, the gradients at In, Ga and Zn were on average 10 to 12% too small with the usual potentials, and 2 to 4% with semicore ones, which free the next s and p shells. With either they were about 4% too small at O, and 3% too large at H. In four cells of amorphous InGaZnO₄, semicore potentials raised In's by 10%, Ga's by 9% and Zn's by 4%. No value here is corrected for that. In five defects' cells with the usual potentials, a cutoff of 600 eV or four k-points moved an element's in r²SCAN by under 1% on average. No larger cell was tried, and no second code has repeated a film. Against seven measured couplings of Zn, Ga and O in crystalline oxides and hydroxides, r²SCAN's median miss was 20%, which misses our bar of 15%, LAK's 20% and HSE06's 18%. r²SCAN's were 20 to 26% too small at three Ga, 43% at the one Zn, and up to 17% too large at three O. With semicore potentials, which we tried afterwards, its median miss was 18%. We found none at In or H, or in a film. The methods share their atoms, so they can agree on a difference that is only the sample's scatter."], "members": [{"member": "In:Ga:Zn = 0:1:2, cooled at 30 K/ps", "note": "Over 7 values, with a standard error of about 0.03.", "r²SCAN": 3.67, "LAK": 3.44, "HSE06": 3.81, "semicore r²SCAN": 3.67}, {"member": "In:Ga:Zn = 1:3:6, cooled at 10 K/ps", "note": "Over 8 values, with a standard error of about 0.07.", "r²SCAN": 3.58, "LAK": 3.37, "HSE06": 3.72, "semicore r²SCAN": 3.59}, {"member": "In:Ga:Zn = 1:1:2, cooled at 30 K/ps", "note": "Over 8 values, with a standard error of about 0.04.", "r²SCAN": 3.51, "LAK": 3.28, "HSE06": 3.66, "semicore r²SCAN": 3.51}, {"member": "In:Ga:Zn = 2:1:2, cooled at 10 K/ps", "note": "Over 7 values, with a standard error of about 0.05.", "r²SCAN": 3.24, "LAK": 3.04, "HSE06": 3.4, "semicore r²SCAN": 3.24}, {"member": "In:Ga:Zn = 3:1:2, cooled at 10 K/ps", "note": "Over 7 values, with a standard error of about 0.07.", "r²SCAN": 3.23, "LAK": 3.02, "HSE06": 3.38, "semicore r²SCAN": 3.23}], "agreement": {"margin": 0.1, "all methods": {"on_each_member's_sign": {"agree": 5, "disagree": 0}, "on_each_pair's_order": {"agree": 7, "disagree": 0, "too_close_to_tell": 3}}, "LAK against r²SCAN": {"on_each_member's_sign": {"agree": 5, "disagree": 0}, "on_each_pair's_order": {"agree": 7, "disagree": 0, "too_close_to_tell": 3}, "mean_difference": -0.216, "mean_absolute_difference_as_percent_of_the_mean_size": 6.3, "mean_absolute_difference_in_changes_between_members_as_percent_of_their_mean_size": 6.6}, "HSE06 against r²SCAN": {"on_each_member's_sign": {"agree": 5, "disagree": 0}, "on_each_pair's_order": {"agree": 7, "disagree": 0, "too_close_to_tell": 3}, "mean_difference": 0.148, "mean_absolute_difference_as_percent_of_the_mean_size": 4.3, "mean_absolute_difference_in_changes_between_members_as_percent_of_their_mean_size": 4.1}, "semicore r²SCAN against r²SCAN": {"on_each_member's_sign": {"agree": 5, "disagree": 0}, "on_each_pair's_order": {"agree": 7, "disagree": 0, "too_close_to_tell": 3}, "mean_difference": 0.002, "mean_absolute_difference_as_percent_of_the_mean_size": 0.1, "mean_absolute_difference_in_changes_between_members_as_percent_of_their_mean_size": 1.6}}}, {"quantity": "the mean over a film of the mean size of ⁶⁷Zn's C_Q over a cell's atoms, in MHz", "methods_and_checks": ["Plane-wave PAW DFT in VASP 6.6.1, with the potentials In_d, Ga_d_GW, Zn, O and H, at 450 eV, in a periodic amorphous cell of about 72 metal atoms, made self-consistent at the one k-point (¼, ¼, ¼). Each run begins with a rough one in PBEsol, which in a charged cell gives a BRMIX warning, as it starts from neutral atoms. Every run is a single point at a structure that r²SCAN relaxed in our DFT code, in a cell that a learned potential had quenched. r²SCAN and LAK are meta-GGAs, and HSE06 is a screened hybrid. A quadrupole coupling, as NMR sees it, is C_Q = eQV_zz/h, where V_zz is the largest principal value in size of the electric field gradient at the nucleus, with the atoms at rest and no spin. η is that tensor's asymmetry, from 0 to 1, and near 1 the sign of C_Q means little. Q is 2.85783 for ²H, −25.58 for ¹⁷O, 772 for ¹¹⁵In, 107 for ⁷¹Ga and 122 for ⁶⁷Zn, in mb (Pyykkö, Mol. Phys. 116, 1328, 2018), the last good to 8%. The cores are frozen, so their polarisation is left out. Semicore r²SCAN frees the s and p shells under the metals' d shells, with their _sv_GW potentials at 520 eV. In, Ga and Zn count as bonded to O within 2.65, 2.35 and 2.5 Å, and to H within 2.45, 2.2 and 2.25, and H to O within 1.3. Against PySCF's r²SCAN with all electrons in 11 small molecules, the gradients at In, Ga and Zn were on average 10 to 12% too small with the usual potentials, and 2 to 4% with semicore ones, which free the next s and p shells. With either they were about 4% too small at O, and 3% too large at H. In four cells of amorphous InGaZnO₄, semicore potentials raised In's by 10%, Ga's by 9% and Zn's by 4%. No value here is corrected for that. In five defects' cells with the usual potentials, a cutoff of 600 eV or four k-points moved an element's in r²SCAN by under 1% on average. No larger cell was tried, and no second code has repeated a film. Against seven measured couplings of Zn, Ga and O in crystalline oxides and hydroxides, r²SCAN's median miss was 20%, which misses our bar of 15%, LAK's 20% and HSE06's 18%. r²SCAN's were 20 to 26% too small at three Ga, 43% at the one Zn, and up to 17% too large at three O. With semicore potentials, which we tried afterwards, its median miss was 18%. We found none at In or H, or in a film. The methods share their atoms, so they can agree on a difference that is only the sample's scatter."], "members": [{"member": "In:Ga:Zn = 0:1:2, cooled at 30 K/ps", "note": "Over 7 values, with a standard error of about 0.8.", "r²SCAN": 23.2, "LAK": 23.6, "HSE06": 23.8, "semicore r²SCAN": 24.0}, {"member": "In:Ga:Zn = 1:3:6, cooled at 10 K/ps", "note": "Over 8 values, with a standard error of about 0.5.", "r²SCAN": 22.3, "LAK": 22.7, "HSE06": 22.8, "semicore r²SCAN": 23.1}, {"member": "In:Ga:Zn = 1:1:2, cooled at 30 K/ps", "note": "Over 8 values, with a standard error of about 0.5.", "r²SCAN": 22.4, "LAK": 22.8, "HSE06": 23.0, "semicore r²SCAN": 23.2}, {"member": "In:Ga:Zn = 2:1:2, cooled at 10 K/ps", "note": "Over 7 values, with a standard error of about 0.7.", "r²SCAN": 20.7, "LAK": 21.0, "HSE06": 21.3, "semicore r²SCAN": 21.4}, {"member": "In:Ga:Zn = 3:1:2, cooled at 10 K/ps", "note": "Over 7 values, with a standard error of about 0.7.", "r²SCAN": 20.2, "LAK": 20.6, "HSE06": 20.8, "semicore r²SCAN": 20.9}], "agreement": {"margin": 1.1, "all methods": {"on_each_member's_sign": {"agree": 5, "disagree": 0}, "on_each_pair's_order": {"agree": 6, "disagree": 0, "too_close_to_tell": 4}}, "LAK against r²SCAN": {"on_each_member's_sign": {"agree": 5, "disagree": 0}, "on_each_pair's_order": {"agree": 6, "disagree": 0, "too_close_to_tell": 4}, "mean_difference": 0.38, "mean_absolute_difference_as_percent_of_the_mean_size": 1.7, "mean_absolute_difference_in_changes_between_members_as_percent_of_their_mean_size": 2.6}, "HSE06 against r²SCAN": {"on_each_member's_sign": {"agree": 5, "disagree": 0}, "on_each_pair's_order": {"agree": 6, "disagree": 0, "too_close_to_tell": 4}, "mean_difference": 0.58, "mean_absolute_difference_as_percent_of_the_mean_size": 2.7, "mean_absolute_difference_in_changes_between_members_as_percent_of_their_mean_size": 2.6}, "semicore r²SCAN against r²SCAN": {"on_each_member's_sign": {"agree": 5, "disagree": 0}, "on_each_pair's_order": {"agree": 6, "disagree": 0, "too_close_to_tell": 4}, "mean_difference": 0.76, "mean_absolute_difference_as_percent_of_the_mean_size": 3.5, "mean_absolute_difference_in_changes_between_members_as_percent_of_their_mean_size": 3.9}}}, {"quantity": "the mean over a film of the mean size of ⁷¹Ga's C_Q over a cell's atoms, in MHz", "methods_and_checks": ["Plane-wave PAW DFT in VASP 6.6.1, with the potentials In_d, Ga_d_GW, Zn, O and H, at 450 eV, in a periodic amorphous cell of about 72 metal atoms, made self-consistent at the one k-point (¼, ¼, ¼). Each run begins with a rough one in PBEsol, which in a charged cell gives a BRMIX warning, as it starts from neutral atoms. Every run is a single point at a structure that r²SCAN relaxed in our DFT code, in a cell that a learned potential had quenched. r²SCAN and LAK are meta-GGAs, and HSE06 is a screened hybrid. A quadrupole coupling, as NMR sees it, is C_Q = eQV_zz/h, where V_zz is the largest principal value in size of the electric field gradient at the nucleus, with the atoms at rest and no spin. η is that tensor's asymmetry, from 0 to 1, and near 1 the sign of C_Q means little. Q is 2.85783 for ²H, −25.58 for ¹⁷O, 772 for ¹¹⁵In, 107 for ⁷¹Ga and 122 for ⁶⁷Zn, in mb (Pyykkö, Mol. Phys. 116, 1328, 2018), the last good to 8%. The cores are frozen, so their polarisation is left out. Semicore r²SCAN frees the s and p shells under the metals' d shells, with their _sv_GW potentials at 520 eV. In, Ga and Zn count as bonded to O within 2.65, 2.35 and 2.5 Å, and to H within 2.45, 2.2 and 2.25, and H to O within 1.3. Against PySCF's r²SCAN with all electrons in 11 small molecules, the gradients at In, Ga and Zn were on average 10 to 12% too small with the usual potentials, and 2 to 4% with semicore ones, which free the next s and p shells. With either they were about 4% too small at O, and 3% too large at H. In four cells of amorphous InGaZnO₄, semicore potentials raised In's by 10%, Ga's by 9% and Zn's by 4%. No value here is corrected for that. In five defects' cells with the usual potentials, a cutoff of 600 eV or four k-points moved an element's in r²SCAN by under 1% on average. No larger cell was tried, and no second code has repeated a film. Against seven measured couplings of Zn, Ga and O in crystalline oxides and hydroxides, r²SCAN's median miss was 20%, which misses our bar of 15%, LAK's 20% and HSE06's 18%. r²SCAN's were 20 to 26% too small at three Ga, 43% at the one Zn, and up to 17% too large at three O. With semicore potentials, which we tried afterwards, its median miss was 18%. We found none at In or H, or in a film. The methods share their atoms, so they can agree on a difference that is only the sample's scatter."], "members": [{"member": "In:Ga:Zn = 0:1:2, cooled at 30 K/ps", "note": "Over 7 values, with a standard error of about 0.4.", "r²SCAN": 15.2, "LAK": 15.2, "HSE06": 15.8, "semicore r²SCAN": 16.6}, {"member": "In:Ga:Zn = 1:3:6, cooled at 10 K/ps", "note": "Over 8 values, with a standard error of about 0.7.", "r²SCAN": 16.1, "LAK": 16.2, "HSE06": 16.8, "semicore r²SCAN": 17.6}, {"member": "In:Ga:Zn = 1:1:2, cooled at 30 K/ps", "note": "Over 8 values, with a standard error of about 0.5.", "r²SCAN": 15.4, "LAK": 15.4, "HSE06": 16.0, "semicore r²SCAN": 16.8}, {"member": "In:Ga:Zn = 2:1:2, cooled at 10 K/ps", "note": "Over 7 values, with a standard error of about 0.4.", "r²SCAN": 16.5, "LAK": 16.5, "HSE06": 17.1, "semicore r²SCAN": 17.9}, {"member": "In:Ga:Zn = 3:1:2, cooled at 10 K/ps", "note": "Over 7 values, with a standard error of about 0.7.", "r²SCAN": 15.4, "LAK": 15.5, "HSE06": 16.0, "semicore r²SCAN": 16.8}], "agreement": {"margin": 1.0, "all methods": {"on_each_member's_sign": {"agree": 5, "disagree": 0}, "on_each_pair's_order": {"agree": 2, "disagree": 0, "too_close_to_tell": 8}}, "LAK against r²SCAN": {"on_each_member's_sign": {"agree": 5, "disagree": 0}, "on_each_pair's_order": {"agree": 2, "disagree": 0, "too_close_to_tell": 8}, "mean_difference": 0.04, "mean_absolute_difference_as_percent_of_the_mean_size": 0.3, "mean_absolute_difference_in_changes_between_members_as_percent_of_their_mean_size": null}, "HSE06 against r²SCAN": {"on_each_member's_sign": {"agree": 5, "disagree": 0}, "on_each_pair's_order": {"agree": 3, "disagree": 0, "too_close_to_tell": 7}, "mean_difference": 0.62, "mean_absolute_difference_as_percent_of_the_mean_size": 3.9, "mean_absolute_difference_in_changes_between_members_as_percent_of_their_mean_size": null}, "semicore r²SCAN against r²SCAN": {"on_each_member's_sign": {"agree": 5, "disagree": 0}, "on_each_pair's_order": {"agree": 3, "disagree": 0, "too_close_to_tell": 7}, "mean_difference": 1.42, "mean_absolute_difference_as_percent_of_the_mean_size": 9.0, "mean_absolute_difference_in_changes_between_members_as_percent_of_their_mean_size": null}}}, {"quantity": "the mean over a film of the mean size of ¹¹⁵In's C_Q over a cell's atoms, in MHz", "methods_and_checks": ["Plane-wave PAW DFT in VASP 6.6.1, with the potentials In_d, Ga_d_GW, Zn, O and H, at 450 eV, in a periodic amorphous cell of about 72 metal atoms, made self-consistent at the one k-point (¼, ¼, ¼). Each run begins with a rough one in PBEsol, which in a charged cell gives a BRMIX warning, as it starts from neutral atoms. Every run is a single point at a structure that r²SCAN relaxed in our DFT code, in a cell that a learned potential had quenched. r²SCAN and LAK are meta-GGAs, and HSE06 is a screened hybrid. A quadrupole coupling, as NMR sees it, is C_Q = eQV_zz/h, where V_zz is the largest principal value in size of the electric field gradient at the nucleus, with the atoms at rest and no spin. η is that tensor's asymmetry, from 0 to 1, and near 1 the sign of C_Q means little. Q is 2.85783 for ²H, −25.58 for ¹⁷O, 772 for ¹¹⁵In, 107 for ⁷¹Ga and 122 for ⁶⁷Zn, in mb (Pyykkö, Mol. Phys. 116, 1328, 2018), the last good to 8%. The cores are frozen, so their polarisation is left out. Semicore r²SCAN frees the s and p shells under the metals' d shells, with their _sv_GW potentials at 520 eV. In, Ga and Zn count as bonded to O within 2.65, 2.35 and 2.5 Å, and to H within 2.45, 2.2 and 2.25, and H to O within 1.3. Against PySCF's r²SCAN with all electrons in 11 small molecules, the gradients at In, Ga and Zn were on average 10 to 12% too small with the usual potentials, and 2 to 4% with semicore ones, which free the next s and p shells. With either they were about 4% too small at O, and 3% too large at H. In four cells of amorphous InGaZnO₄, semicore potentials raised In's by 10%, Ga's by 9% and Zn's by 4%. No value here is corrected for that. In five defects' cells with the usual potentials, a cutoff of 600 eV or four k-points moved an element's in r²SCAN by under 1% on average. No larger cell was tried, and no second code has repeated a film. Against seven measured couplings of Zn, Ga and O in crystalline oxides and hydroxides, r²SCAN's median miss was 20%, which misses our bar of 15%, LAK's 20% and HSE06's 18%. r²SCAN's were 20 to 26% too small at three Ga, 43% at the one Zn, and up to 17% too large at three O. With semicore potentials, which we tried afterwards, its median miss was 18%. We found none at In or H, or in a film. The methods share their atoms, so they can agree on a difference that is only the sample's scatter."], "members": [{"member": "In:Ga:Zn = 1:3:6, cooled at 10 K/ps", "note": "Over 8 values, with a standard error of about 11.", "r²SCAN": 207.0, "LAK": 205.0, "HSE06": 219.0, "semicore r²SCAN": 227.0}, {"member": "In:Ga:Zn = 1:1:2, cooled at 30 K/ps", "note": "Over 8 values, with a standard error of about 3.", "r²SCAN": 208.0, "LAK": 206.0, "HSE06": 219.0, "semicore r²SCAN": 227.0}, {"member": "In:Ga:Zn = 2:1:2, cooled at 10 K/ps", "note": "Over 7 values, with a standard error of about 3.", "r²SCAN": 198.0, "LAK": 196.0, "HSE06": 209.0, "semicore r²SCAN": 216.0}, {"member": "In:Ga:Zn = 3:1:2, cooled at 10 K/ps", "note": "Over 7 values, with a standard error of about 4.", "r²SCAN": 207.0, "LAK": 205.0, "HSE06": 218.0, "semicore r²SCAN": 224.0}], "agreement": {"margin": 16.0, "all methods": {"on_each_member's_sign": {"agree": 4, "disagree": 0}, "on_each_pair's_order": {"agree": 0, "disagree": 0, "too_close_to_tell": 6}}, "LAK against r²SCAN": {"on_each_member's_sign": {"agree": 4, "disagree": 0}, "on_each_pair's_order": {"agree": 0, "disagree": 0, "too_close_to_tell": 6}, "mean_difference": -2.0, "mean_absolute_difference_as_percent_of_the_mean_size": 1.0, "mean_absolute_difference_in_changes_between_members_as_percent_of_their_mean_size": null}, "HSE06 against r²SCAN": {"on_each_member's_sign": {"agree": 4, "disagree": 0}, "on_each_pair's_order": {"agree": 0, "disagree": 0, "too_close_to_tell": 6}, "mean_difference": 11.2, "mean_absolute_difference_as_percent_of_the_mean_size": 5.5, "mean_absolute_difference_in_changes_between_members_as_percent_of_their_mean_size": null}, "semicore r²SCAN against r²SCAN": {"on_each_member's_sign": {"agree": 4, "disagree": 0}, "on_each_pair's_order": {"agree": 0, "disagree": 0, "too_close_to_tell": 6}, "mean_difference": 18.5, "mean_absolute_difference_as_percent_of_the_mean_size": 9.0, "mean_absolute_difference_in_changes_between_members_as_percent_of_their_mean_size": null}}}]}